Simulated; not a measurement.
{"film": "Co", "face": "Co(0001)", "precursor": "Co(CH2CHCH2)(CO)3", "co_reactants": ["(CH3)3CNH2"], "about": "A calculated cycle of thermal atomic layer deposition (ALD), in growth on one face of the film itself, so it says nothing of nucleation on another material. Its values are calculated, and use a measurement only where they say so. The precursor and the process may never have been tried, and volatility wasn't calculated. * marks an adsorbed species, (g) a gas and (s) a solid. Formulas show which atoms are joined, and no multiple bonds.", "caveat": "In rev-vdW-DF2's tests of this slab with Cl, CO and an adatom, a finer k-mesh than the energies' moved an energy of adsorption by up to 0.02 eV (1.2%), a wider cell (where the site was the same) by 0.01 eV (0.7%), and more held layers by 0.02 eV (0.9%), where the percentages are of those energies' mean size. r²SCAN+rVV10 makes the clean slab a stronger magnet than rev-vdW-DF2 does (1.80 μB an atom against 1.67), and can stand apart on it: counted from CH₄ and H₂, it puts a C atom 0.67 eV higher, against at most 0.13 on the pure metals without spin.", "series": ["Thermal ALD on Co(0001) with (CH3)3CNH2, in which the metal's precursor changes", "Thermal ALD on Co(0001) from Co(CH2CHCH2)(CO)3, in which the co-reactant changes", "Thermal ALD from Co(CH2CHCH2)(CO)3 and (CH3)3CNH2, in which the film or its face changes"], "conditions": "Co(CH2CHCH2)(CO)3 at 10 Pa for 2 s, then (CH3)3CNH2 at 100 Pa for 10 s, each followed by 5 s in vacuum.", "method": {"slab": "The slab was cut from the crystal at rev-vdW-DF2's lattice (a = 2.478, c = 4.003 Å), and is 6.0 Å thick, with its lowest 50% of atoms held. It's a magnet in rev-vdW-DF2, with up to 1.7 μB on an atom, and the learned potentials that proposed its structures take no spin.", "dft": "Plane-wave PAW DFT in our DFT code. Each adsorbed fragment and each step was calculated alone on a slab about 11 to 14 Å wide. Learned potentials proposed poses and paths, and rev-vdW-DF2 gave the structures and the adsorbates' harmonic vibrations. r²SCAN+rVV10, optB88-vdW and RPBE are single points on those. optB88-vdW is close kin to rev-vdW-DF2, so their agreement shows little. RPBE has no dispersion, and can leave a molecule unbound on those structures, which acts as a false barrier to its landing, so its kinetics means little for bulky precursors.", "network": "The steps were listed by rule: the loss of each ligand, the scissions of small fragments, chosen transfers of H and of ligands, and the ways to volatile products. A step outside that list may be faster. A metal complex or silane that any of our cycles doses is taken only in the pose in which it lands, even where a step makes it on the face. Some have a form that is lower by 0.2 to about 2 eV, so such a step can be far too slow. A larger ligand breaks down only by the one or two routes that a rough search with the learned potential PET-MAD found easiest, and takes H in one order. That choice matters: for one Ru precursor, adding other cycles' carbon fragments cut the growth 7 to 600 times, and the precursor's own deposition thousands of times.", "rates": "Harmonic transition-state theory, on the adsorbates' own modes less a saddle's lowest, with those under 50 cm⁻¹ raised to that, and ideal gases with their full entropy. There's no tunnelling, and equivalent paths count once. Diffusion and a molecule's landing in its adsorbed state are assumed to have no barrier. An atom joins or leaves a solid, with no barrier, as a bare adatom. On a flat face a lone one usually lies well above the solid, so the last ligand may leave more easily at a real step or island. A metal atom can also do so with one of the face's O, as at a kink, and in a further run with one halogen. Either can give etching, which may or may not be real. Where DFT's layers of a compound film's own elements, or of Al or Zn, gather into islands, atoms also pass straight between those and the solids, which can speed etching as well as growth, though a step's values are a lone adatom's. Other atoms first have to leave theirs.", "simulation": "Our own mean-field rate equations, with 15 sites a nm² and nothing fitted to measurements, ran from the clean face for up to 100 cycles. Residues can go on building up for thousands, so even a growth that isn't marked as still changing may later fall, or stop. By-products never return, one with a metal, Si or B but no C or H leaves no faster than its vapour pressure in that functional allows (where it isn't also a reactant, and the calculated solids and 100 Pa of O2 can make it up; RPBE's is often many powers of ten above the others', and can give false etching), and the face keeps its structure. In a cycle, residues stay on top and block the face, and a solid that their chemical potentials favour is only noted. The precursor was also run by itself, on the steps that all its cycles on this face share, and once more with its metal's carbides, nitrides, oxides and phosphides free to grow and one atomic layer of the film within reach. Any carbon of its own can also become graphite, with no barrier, in a third such run, and in no other. In those three its own O, and its N except on a nitride, are crowded as its other fragments are. No other solid has a surface of its own, so the model can miss the growth of an oxide that ends a real window. The cycles ended sooner only where they repeated exactly, or were very slow to integrate. Any others are marked as still changing if their deposit varied by over 5% plus 0.005 atoms a nm² in the last 30, unless they swing. A swing's mean can depend on the time steps. Bare foreign adatoms that are under 1e-20 a site name no solid, unless the face also holds islands of them, or bare carbon chains.", "crowding": "A fragment's binding weakens as in DFT's layers of it, or of one with the same two or more atoms other than H, and steeply beyond the densest, which a small cell can make too sharp for a large ligand. Any other, and NH3, is raised by the layer's spreading pressure times its van der Waals footprint, and if it's volatile by at most its binding. Any attraction in DFT's layers is left out, unless single atoms gather into islands. A gas with a calculated vapour pressure counts as volatile above 1e-4 Pa, a sharp switch that can itself start or stop the growth. Only this cycle's own layers lend their curves, so another cycle on this face may crowd the same fragment differently. A molecule that may lie on top of the layer takes almost no room, so one that evaporates slowly can pile up past a layer. A metal complex's saddle is raised as its reactants are, and any other by the mean of its two sides. There are no hydrogen bonds between unlike species, so NH3 and H2O are hindered too much. In 5678 of our rev-vdW-DF2 calculations of a fragment or a saddle in a layer of another, made after this rule was chosen, the mean rise was 0.52 eV, and 0.80 eV by this rule, whose mean error was 0.50 eV (77% of the rises' mean size). 40% of those layers were of O, CO, Cl or F, and 75% on pure metals. A full layer can jam, since a step's products need their whole size in it, which can give a false lack of growth. Growth can be very sensitive to those sizes: making one residue 7% smaller cut one cycle's a hundredfold, and giving fragments that differ only in H their own sizes, in place of one, moved some onsets by over 200 K, in several functionals alike. The model also assumes that H crowds only H, that bare metal atoms crowd only each other, that a co-reactant's own O, N, halogen, Si, B, Al or Zn species crowd only each other (but for O beside a halide or oxide precursor), and that all the rest crowd each other. In DFT's layers those groups do crowd each other. The assumption stands in for a real layer's defects and for reactions on top of it, so the groups' amounts can add up to more than a real face holds. One further run has a single group. Where a layer was calculated in two cells, and its lone fragment binds more strongly in the wider one than in the narrower, that gain is left out, as is any smaller repulsion."}, "checks_against_measurements": ["This model missed our pass mark against published processes (70% of each outcome right, and temperatures within 50 K, better than guessing their median and 75% in order). So did an earlier version, whose cases guided its changes. It ran at its own doses, on flat faces, and is fitted to no case, but wasn't built blind to any. Growth counted, self-limited or not, at any temperature that the paper tried, unless one foreign solid stayed favoured. The figures are rev-vdW-DF2's. Its new cases are too few for a pass. Of 6 processes that grew the metal, it grew it in 3, but all of those are just old cases with one more dose. In 6 that grew an oxide or a nitride, it grew no metal, but nothing else either. For 7 precursors, its temperatures of decomposition were a mean 219 K from the published ones (42% of the absolute temperature; +162 K with its sign), or 120 K (23%; +40 K) if their carbon can become graphite, against 85 K for guessing their median. Many of the published ones are only upper bounds, and one is disputed. On the old cases, which are no test of the changes, it grew the metal in 19 of the 24 that did (RPBE in 4, and rev-vdW-DF2 in 2 if every adsorbate crowds every other), and wrongly in 3 of the 11 that didn't. It was off by 78 K (16%; +58 K) in 18 lowest reported temperatures of growth, against 47 K for guessing, and by 267 K (50%; +255 K) in 8 of decomposition, or 126 K (24%; +37 K) with graphite, against 86 K. Temperatures outside 50 to 650 °C count as those ends, and without graphite 9 of the 15 precursors didn't decompose below 650 °C. Most of the processes that grew the metal burn the ligands of Ru, Rh or Ir, and none confirms the model's growth from a chloride, or of a silicide or an aluminide.", "The model also missed our pass mark on published processes for Co, Cu, Ni, Pt, W and four nitrides, with no silicide or aluminide among them. They were listed beforehand, but the model was then changed after runs on closely related cycles, and a few weren't calculated. In rev-vdW-DF2 it grew the metal in 13 of 15 that did (7 if every adsorbate crowds every other, and 4 in RPBE), though two of those were only a Cu precursor's own decomposition. The count stayed at 13 until more of nitrogen's steps were added, which made it 14, but that came after these results had been seen, so the gain is no test. It grew the metal in just 2 of 12 more that had been set aside as poorer tests. It grew a conducting nitride in 2 of 10 that did, and only from 450 °C. Of 28 that gave an oxide, another nitride or nothing, it wrongly grew the conductor in 11 (4 with that crowding), and nothing in 14. With O₂ or O₃ as the only co-reactant, all 12 processes of Co, Cu, Ni and W really gave oxides, but it gave the metal in 7. It was off by a mean 122 K (23% of the absolute temperature; +89 K with its sign) in 11 lowest reported temperatures of growth, most of all on the nitrides, against 79 K for guessing their median. In 11 temperatures of decomposition, many only bounds and none on Cu or Ni, it was off by 264 K (51%; +264 K), or 135 K (26%; +84 K) with graphite, against 66 K. Those figures count as 650 °C the 2 that didn't grow below that, and the 7 that didn't decompose (1 with graphite).", "Against the tabulated enthalpies of 26 whole reactions of 12 precursors (halides, carbonyls and RuO₄), for each molecule of precursor, the mean absolute error was 1.57 eV (47% of the mean size) in rev-vdW-DF2, 1.59 (47%) in r²SCAN+rVV10, 1.94 (57%) in optB88-vdW and 1.76 (52%) in RPBE. Every one was too far uphill in every method, so the methods' spread doesn't show this error. VASP repeated three of them in all but RPBE, and was a further 0.05 to 0.36 eV uphill (2% to 13% of the error). In rev-vdW-DF2, 93 differences between them of over 0.3 eV (5.1 on average) were 15% off, and 95% had the right sign. So rev-vdW-DF2 missed our pass mark (0.5 eV and 15%). For 3 that burn two precursors' ligands, the mean absolute error was 5.53 eV (8.9% of the mean size) in rev-vdW-DF2, 4.46 (7.1%) in r²SCAN+rVV10, 5.67 (9.1%) in optB88-vdW and 4.88 (7.8%) in RPBE. So rev-vdW-DF2 missed our pass mark (the same).", "Against 15 barriers of small molecules on Ru, Rh, Ir and NiAl, derived from measurements (three are those of functionals that match molecular beams, one of them RPBE), the mean absolute error was 0.41 eV (46% of the mean size) in rev-vdW-DF2, 0.50 (55%) in r²SCAN+rVV10, 0.35 (39%) in optB88-vdW and 0.16 (18%) in RPBE. On average rev-vdW-DF2 put the 7 from the gas 0.56 eV (77%) too low, the 5 splittings on the surface 0.29 eV (31%) too low and the 3 recombinations 0.28 eV (22%) too high. In rev-vdW-DF2, 29 differences between them of over 0.2 eV (0.87 on average) were 58% off, and 86% had the right sign. So rev-vdW-DF2 missed our pass mark (0.2 eV and 25%, with differences under 50% off and 85% right in sign). RPBE met it. Trends between faces are barely tested. No measured case had a halogen, a precursor or a large ligand, or was on Mo or a silicide.", "Against 9 binding energies of H, O and small molecules on Ru, Rh and Ir, derived from measurements, the mean absolute error was 0.33 eV (29% of the mean size) in rev-vdW-DF2, 0.49 (43%) in r²SCAN+rVV10, 0.33 (29%) in optB88-vdW and 0.29 (25%) in RPBE. In rev-vdW-DF2, all of them were too strong. RPBE's error is mostly that of NH₃ and two alkanes, which it binds too weakly or not at all. In rev-vdW-DF2, 7 differences between them of over 0.2 eV (0.61 on average) were 25% off, and 100% had the right sign. So rev-vdW-DF2 missed our pass mark (0.2 eV and 25%, with differences under 50% off and 85% right in sign). Trends between faces are barely tested. No measured case had a halogen, a precursor or a large ligand, or was on Mo or a compound."], "this_network": {"fragments": 90, "steps": {"with a saddle": 145, "with no saddle on their lowest proposed path": 3, "with an estimated top": 1, "left out for want of a value": 1}, "layers": 17, "left_out": ["CH3NH2* → CH3* + NH2*"]}, "how_steps_are_given": "Each functional's list is the reaction energy and the barrier (electronic, in eV), and log10 of the rate constant per second at 200, 300 and 400 °C. All are for the bare face, and count from reactants that lie apart, so crowding changes them. A rate is the constant times each reactant's coverage, and a landing's is for one site at its dose's pressure. The bonds and the prefactor are rev-vdW-DF2's, and the prefactor goes with the electronic barrier at 300 °C. The lists of fastest steps rank only scissions, chosen transfers and desorption, and not additions or most other reverse steps, which may be faster.", "cycle": {"simulation": "rev-vdW-DF2's at 400 °C", "outcome": "no growth of Co, with solid C favoured", "route": "A closed route for one unit of film, which doesn't run at any useful rate. It's pieced together from the commonest steps in any of that simulation's cycles, with a preference for taking up a co-reactant and for ordinary by-products.", "net": {"reaction": "Co(CH2CHCH2)(CO)3(g) + 3/8 (CH3)3CNH2(g) → Co(s) + 3/8 CH3C(CH2)NH2(g) + 13/8 CH2CCH2(g) + 3/2 CO2(g)", "electronic energy, and free energy at 200, 300 and 400 °C with each gas at 1 bar, in eV": {"rev-vdW-DF2": [1.81, 0.26, -0.03, -0.32], "r²SCAN+rVV10": [1.78, 0.23, -0.06, -0.35], "optB88-vdW": [1.85, 0.3, 0.01, -0.28], "RPBE": [1.4, -0.45, -0.74]}, "by_other_methods": {"about": "Enthalpy at 298 K, partly from measurement. The gases and the solid's free atoms are in each method, in Gaussians, with rev-vdW-DF2's vibrations. The atoms condense by their elements' measured enthalpies of sublimation (CRC Handbook, 2000), and a compound forms from its elements in rev-vdW-DF2. It has no spin–orbit coupling, whose lowering of a heavy atom would put deposition further downhill. No rate or simulation uses it. Against the tabulated enthalpies of 12 reductions of gaseous halides and oxides by H₂, the mean absolute error was 0.46 eV (20% of the mean size) in ωB97M-V, 0.55 (23%) in ωB97M(2) and 0.35 (15%) in CCSD(T). So ωB97M-V missed our pass mark (0.5 eV and 15%). On the 26 reactions by which the slabs' methods were checked, the mean absolute error was 0.72 eV (21% of the mean size) in ωB97M-V, 0.85 (25%) in ωB97M(2) and 0.32 (9.4%) in CCSD(T). On the 3 that burn ligands, the mean absolute error was 1.68 eV (2.7% of the mean size) in ωB97M-V, 1.68 (2.7%) in ωB97M(2) and 0.32 (2.1%) in CCSD(T) (on the 1 that gave a value). No scored case had Rh or Ir. The double hybrid ωB97M(2) can break down on Ni and Co complexes: it gives 4.0 eV for Ni(CO)4 → Ni + 4 CO, over twice CCSD(T)'s 1.9. No scored case had Co.", "enthalpy_at_25_°C_eV": {"ωB97M-V": 0.35, "ωB97M(2)": 4.25}}}, "doses": [{"dose": "Co(CH2CHCH2)(CO)3", "sum": "Co(CH2CHCH2)(CO)3(g) + 3/8 C* + 3/2 H* → Co(s) + 13/8 CH2CCH2(g) + 3/2 CO2(g)", "steps": [{"step": "Co(CH2CHCH2)(CO)3(g) → Co(CH2CHCH2)(CO)3*", "rev-vdW-DF2": [-2.64, 0.0, 3.8, 3.7, 3.7], "r²SCAN+rVV10": [-2.75, 0.0, 3.8, 3.7, 3.7], "optB88-vdW": [-2.46, 0.0, 3.8, 3.7, 3.7], "RPBE": [-0.22, 0.0, 0.7, 0.2, -0.1]}, {"step": "Co(CH2CHCH2)(CO)3* → Co(CH2CCH2)(CO)3* + H*, with no saddle by assumption", "note": "Many starts of Co(CH2CHCH2)(CO)3* fell apart as they relaxed on the learned potential PET-MAD, so the simulation lets it split and rejoin with no saddle, beside any path that has one. DFT didn't test that.", "reaction_energy_eV": {"rev-vdW-DF2": -0.31, "r²SCAN+rVV10": -0.22, "optB88-vdW": -0.15, "RPBE": 0.38}}, {"step": "Co(CH2CCH2)(CO)3* → Co(CH2CCH2)(CO)2* + CO*", "rev-vdW-DF2": [0.15, 11.8, 12.1, 12.2], "r²SCAN+rVV10": [0.06, 0.27, 10.5, 11.0, 11.3], "optB88-vdW": [-0.14, 0.14, 11.9, 12.1, 12.3], "RPBE": [-0.45, 0.03, 13.0, 13.0, 13.1], "bonds_at_the_saddle": "Co–O 2.70 Å", "log10_prefactor": 13.3}, {"step": "Co(CH2CCH2)(CO)2* → Co(CH2CCH2)(CO)* + CO*", "rev-vdW-DF2": [-0.26, 0.07, 12.2, 12.4, 12.5], "r²SCAN+rVV10": [-0.28, 0.06, 12.4, 12.5, 12.6], "optB88-vdW": [-0.28, 0.02, 12.8, 12.8, 12.9], "RPBE": [-0.43, 0.0, 13.0, 13.1, 13.1], "bonds_at_the_saddle": "Co–O 2.44 Å", "log10_prefactor": 13.0}, {"step": "Co(CH2CCH2)(CO)* → Co(CH2CCH2)* + CO*", "rev-vdW-DF2": [0.33, 0.49, 8.0, 9.0, 9.6], "r²SCAN+rVV10": [0.0, 0.41, 8.9, 9.7, 10.2], "optB88-vdW": [0.33, 0.44, 8.6, 9.4, 10.0], "RPBE": [0.21, 0.33, 9.7, 10.3, 10.8], "bonds_at_the_saddle": "Co–C 2.96 Å", "log10_prefactor": 13.3}, {"step": "Co(CH2CCH2)* → Co* + CH2CCH2*", "rev-vdW-DF2": [0.24, 0.43, 8.1, 9.0, 9.6], "r²SCAN+rVV10": [0.58, 0.69, 5.4, 6.7, 7.7], "optB88-vdW": [0.18, 0.37, 8.8, 9.5, 10.0], "RPBE": [0.12, 0.34, 9.2, 9.8, 10.3], "bonds_at_the_saddle": "Co–C 2.80 Å", "log10_prefactor": 12.8}, {"step": "Co* → Co(s)", "reaction_energy_eV": {"rev-vdW-DF2": -1.03, "r²SCAN+rVV10": -0.95, "optB88-vdW": -0.98, "RPBE": -0.94}}, {"step": "CH2CCH2* → CH2CCH2(g)", "times": "13/8", "rev-vdW-DF2": [1.8, 1.8, -1.7, 1.6, 3.9], "r²SCAN+rVV10": [1.82, 1.82, -1.9, 1.4, 3.8], "optB88-vdW": [1.66, 1.66, -0.2, 2.8, 4.9], "RPBE": [0.64, 0.64, 10.8, 11.9, 12.6], "log10_prefactor": 17.5}, {"step": "CO* + H* → HCO*", "times": "3/2", "rev-vdW-DF2": [1.08, 1.26, -1.4, 1.0, 2.8], "r²SCAN+rVV10": [1.0, 1.27, -1.6, 0.9, 2.6], "optB88-vdW": [1.05, 1.23, -1.2, 1.3, 2.9], "RPBE": [1.19, 1.35, -2.4, 0.3, 2.1], "bonds_at_the_saddle": "C–H 1.12 Å", "log10_prefactor": 12.1}, {"step": "HCO* → CH* + O*", "times": "3/2", "rev-vdW-DF2": [-0.82, 0.65, 6.3, 7.5, 8.3], "r²SCAN+rVV10": [-0.61, 0.76, 5.2, 6.5, 7.5], "optB88-vdW": [-0.83, 0.67, 6.1, 7.3, 8.1], "RPBE": [-0.67, 0.79, 4.8, 6.2, 7.2], "bonds_at_the_saddle": "C–O 1.78 Å", "log10_prefactor": 13.2}, {"step": "CO* + O* → CO2*", "times": "3/2", "rev-vdW-DF2": [1.2, 1.43, -2.2, 0.5, 2.4], "r²SCAN+rVV10": [1.07, 1.16, 0.7, 2.8, 4.4], "optB88-vdW": [1.15, 1.41, -2.0, 0.6, 2.5], "RPBE": [0.49, 1.3, -0.8, 1.6, 3.3], "bonds_at_the_saddle": "O–C 1.59 Å", "log10_prefactor": 13.0}, {"step": "CO2* → CO2(g)", "times": "3/2", "rev-vdW-DF2": [12.5, 12.6, 12.7], "r²SCAN+rVV10": [0.23, 0.23, 11.7, 12.0, 12.1], "optB88-vdW": [0.21, 0.21, 11.9, 12.1, 12.3], "RPBE": [-0.07, 0.0, 13.0, 13.1, 13.1], "log10_prefactor": 14.0}, {"step": "CH* → C* + H*", "times": "7/8", "rev-vdW-DF2": [0.28, 1.03, 3.3, 5.1, 6.3], "r²SCAN+rVV10": [0.4, 1.22, 1.3, 3.4, 4.9], "optB88-vdW": [0.33, 1.09, 2.7, 4.5, 5.9], "RPBE": [0.44, 1.2, 1.6, 3.6, 5.1], "bonds_at_the_saddle": "C–H 1.66 Å", "log10_prefactor": 14.2}, {"step": "2 C* → C2*", "times": "5/8", "rev-vdW-DF2": [-0.29, 1.16, 1.1, 3.2, 4.8], "r²SCAN+rVV10": [-1.29, 0.87, 4.3, 5.9, 7.0], "optB88-vdW": [-0.31, 1.18, 0.9, 3.1, 4.6], "RPBE": [-0.58, 1.06, 2.2, 4.2, 5.5], "bonds_at_the_saddle": "C–C 1.90 Å", "log10_prefactor": 13.5}, {"step": "C2* + H* → CHC*", "times": "5/8", "rev-vdW-DF2": [-0.48, 0.74, 5.9, 7.3, 8.3], "r²SCAN+rVV10": [-0.34, 0.94, 3.8, 5.6, 6.8], "optB88-vdW": [-0.49, 0.76, 5.7, 7.1, 8.1], "RPBE": [-0.53, 0.78, 5.5, 7.0, 8.0], "bonds_at_the_saddle": "C–H 1.69 Å", "log10_prefactor": 13.9}, {"step": "CHC* + H* → CH2C*", "times": "5/8", "rev-vdW-DF2": [0.21, 0.86, 4.0, 5.7, 6.8], "r²SCAN+rVV10": [0.42, 0.95, 3.1, 4.8, 6.1], "optB88-vdW": [0.1, 0.89, 3.8, 5.5, 6.6], "RPBE": [0.03, 0.87, 3.9, 5.6, 6.7], "bonds_at_the_saddle": "C–H 1.37 Å", "log10_prefactor": 13.2}, {"step": "CH2C* + CH* → CH2CCH*", "times": "5/8", "rev-vdW-DF2": [-0.31, 0.73, 5.1, 6.5, 7.5], "r²SCAN+rVV10": [-0.77, 0.57, 6.8, 7.9, 8.6], "optB88-vdW": [-0.26, 0.77, 4.7, 6.1, 7.2], "RPBE": [-0.36, 0.73, 5.2, 6.5, 7.5], "bonds_at_the_saddle": "C–C 1.85 Å", "log10_prefactor": 12.9}, {"step": "CH2CCH* + H* → CH2CCH2*", "times": "5/8", "rev-vdW-DF2": [0.73, 0.97, 2.3, 4.2, 5.5], "r²SCAN+rVV10": [0.8, 0.99, 2.1, 4.0, 5.3], "optB88-vdW": [0.64, 0.97, 2.3, 4.2, 5.5], "RPBE": [0.64, 0.93, 2.7, 4.5, 5.8], "bonds_at_the_saddle": "C–H 1.21 Å", "log10_prefactor": 12.7}]}, {"dose": "(CH3)3CNH2", "sum": "3/8 (CH3)3CNH2(g) → 3/8 CH3C(CH2)NH2(g) + 3/8 C* + 3/2 H*", "steps": [{"step": "(CH3)3CNH2(g) → (CH3)3CNH2*", "times": "3/8", "rev-vdW-DF2": [-1.14, 0.0, 5.0, 4.9, 4.9], "r²SCAN+rVV10": [-1.28, 0.0, 5.0, 4.9, 4.9], "optB88-vdW": [-1.21, 0.0, 5.0, 4.9, 4.9], "RPBE": [-0.12, 0.0, 1.3, 1.3, 1.3]}, {"step": "(CH3)3CNH2* → CH3C(CH2)(CH3)NH2* + H*", "times": "3/8", "rev-vdW-DF2": [0.1, 0.83, 5.0, 6.2, 7.2], "r²SCAN+rVV10": [0.05, 0.93, 3.9, 5.4, 6.4], "optB88-vdW": [0.23, 0.94, 3.8, 5.3, 6.4], "RPBE": [0.54, 1.17, 1.4, 3.3, 4.7], "bonds_at_the_saddle": "C–H 1.58 Å", "log10_prefactor": 13.6}, {"step": "CH3C(CH2)(CH3)NH2* → CH3C(CH)(CH3)NH2* + H*", "times": "3/8", "rev-vdW-DF2": [-0.27, 0.39, 10.2, 10.7, 11.1], "r²SCAN+rVV10": [-0.14, 0.55, 8.5, 9.3, 9.9], "optB88-vdW": [-0.2, 0.46, 9.4, 10.1, 10.6], "RPBE": [0.52, 8.8, 9.5, 10.1], "bonds_at_the_saddle": "C–H 1.61 Å", "log10_prefactor": 14.2}, {"step": "CH3C(CH)(CH3)NH2* → CH3C(C)(CH3)NH2* + H*", "times": "3/8", "rev-vdW-DF2": [-0.26, 0.28, 11.1, 11.5, 11.8], "r²SCAN+rVV10": [0.49, 8.8, 9.6, 10.2], "optB88-vdW": [-0.23, 0.31, 10.8, 11.2, 11.5], "RPBE": [-0.2, 0.38, 10.0, 10.6, 11.0], "bonds_at_the_saddle": "C–H 1.62 Å", "log10_prefactor": 14.0}, {"step": "CH3C(C)(CH3)NH2* → CH3C(C)(CH2)NH2* + H*", "times": "3/8", "rev-vdW-DF2": [0.3, 1.18, 1.5, 3.4, 4.8], "r²SCAN+rVV10": [0.29, 1.27, 0.5, 2.6, 4.1], "optB88-vdW": [0.44, 1.29, 0.4, 2.5, 4.0], "RPBE": [0.67, 1.43, -1.1, 1.2, 2.9], "bonds_at_the_saddle": "C–H 1.61 Å", "log10_prefactor": 13.8}, {"step": "CH3C(C)(CH2)NH2* → CH3C(CH2)NH2* + C*", "times": "3/8", "rev-vdW-DF2": [0.03, 0.58, 7.0, 8.0, 8.7], "r²SCAN+rVV10": [0.23, 0.75, 5.2, 6.5, 7.4], "optB88-vdW": [0.04, 0.62, 6.5, 7.6, 8.4], "RPBE": [0.18, 0.76, 5.0, 6.4, 7.3], "bonds_at_the_saddle": "C–C 2.01 Å", "log10_prefactor": 13.1}, {"step": "CH3C(CH2)NH2* → CH3C(CH2)NH2(g)", "times": "3/8", "rev-vdW-DF2": [1.53, 1.53, 2.5, 5.3, 7.2], "r²SCAN+rVV10": [1.63, 1.63, 1.5, 4.5, 6.5], "optB88-vdW": [1.43, 1.43, 3.6, 6.2, 8.0], "RPBE": [0.12, 0.12, 13.0, 13.1, 13.1], "log10_prefactor": 18.8}]}]}, "competing_reactions": {"fastest_steps_of_each_reactant_and_ligand": {"Co(CH2CHCH2)(CO)3*": [{"step": "Co(CH2CHCH2)(CO)3* → Co(CH2CCH2)(CO)3* + H*, with no saddle by assumption", "values": "as above"}, {"step": "Co(CH2CHCH2)(CO)3* → Co(CO)3* + CH2CHCH2*", "rev-vdW-DF2": [-0.56, 0.27, 10.9, 11.4, 11.7], "r²SCAN+rVV10": [-0.93, 0.14, 12.3, 12.5, 12.6], "optB88-vdW": [-0.45, 0.27, 11.0, 11.4, 11.7], "RPBE": [-0.43, 0.2, 11.7, 12.0, 12.2], "bonds_at_the_saddle": "Co–C 2.49 Å", "log10_prefactor": 13.7}, {"step": "Co(CH2CHCH2)(CO)3* → Co(CH2CHCH2)(CO)2* + CO*", "rev-vdW-DF2": [-0.52, 10.9, 11.2, 11.4], "r²SCAN+rVV10": [-0.36, 0.26, 9.8, 10.3, 10.6], "optB88-vdW": [-0.48, 11.1, 11.4, 11.6], "RPBE": [-0.55, 11.1, 11.3, 11.5], "bonds_at_the_saddle": "Co–O 2.21 Å", "log10_prefactor": 12.5}, {"step": "Co(CH2CHCH2)(CO)3* → Co(CH2CHCH2)(CO)3(g)", "rev-vdW-DF2": [2.64, 2.64, -9.7, -4.7, -1.2], "r²SCAN+rVV10": [2.75, 2.75, -10.8, -5.7, -2.0], "optB88-vdW": [2.46, 2.46, -7.7, -3.1, 0.1], "RPBE": [0.22, 0.22, 13.0, 13.1, 13.1], "log10_prefactor": 18.5}], "(CH3)3CNH2*": [{"step": "(CH3)3CNH2* → (CH3)3CNH2(g)", "rev-vdW-DF2": [1.14, 1.14, 5.8, 7.7, 9.1], "r²SCAN+rVV10": [1.28, 1.28, 4.3, 6.5, 8.0], "optB88-vdW": [1.21, 1.21, 5.0, 7.1, 8.5], "RPBE": [0.12, 0.12, 13.0, 13.1, 13.1], "log10_prefactor": 17.7}, {"step": "(CH3)3CNH2* → CH3C(CH2)(CH3)NH2* + H*", "values": "as above"}], "CH2CHCH2*": [{"step": "CH2CHCH2* → CH2CHCH* + H*", "rev-vdW-DF2": [0.0, 0.5, 9.0, 9.7, 10.2], "r²SCAN+rVV10": [0.09, 0.7, 6.8, 7.9, 8.7], "optB88-vdW": [0.04, 0.55, 8.4, 9.2, 9.8], "RPBE": [0.08, 0.61, 7.8, 8.7, 9.4], "bonds_at_the_saddle": "C–H 1.69 Å", "log10_prefactor": 14.1}], "CO*": [{"step": "CO* → CO(g)", "rev-vdW-DF2": [1.79, 1.79, -2.8, 0.4, 2.6], "r²SCAN+rVV10": [1.69, 1.69, -1.8, 1.2, 3.3], "optB88-vdW": [1.71, 1.71, -2.0, 1.0, 3.2], "RPBE": [1.22, 1.22, 3.2, 5.3, 6.8], "log10_prefactor": 16.1}, {"step": "CO* → C* + O*", "rev-vdW-DF2": [0.54, 2.28, -11.9, -7.7, -4.8], "r²SCAN+rVV10": [0.79, 2.39, -13.0, -8.7, -5.6], "optB88-vdW": [0.55, 2.31, -12.1, -7.9, -5.0], "RPBE": [0.97, 2.62, -15.5, -10.7, -7.3], "bonds_at_the_saddle": "C–O 1.80 Å", "log10_prefactor": 12.4}]}, "the_precursor_alone": {"about": "One dose and purge of the precursor on the clean face at 400 °C, in rev-vdW-DF2's simulation.", "gases_given_off_less_taken_up_per_nm2": {"CO(g)": 33, "H2(g)": 15, "Co(CH2CHCH2)(CO)3(g)": -11, "CH2CCH2(g)": 6.3, "C2H2(g)": 0.0054}, "left_on_each_nm2": {"C*": 14}, "one_of_its_routes": "Co(CH2CHCH2)(CO)3(g) → Co(s) + CH2CCH2(g) + 3 CO(g) + 1/2 H2(g)", "steps": [{"step": "Co(CH2CHCH2)(CO)3(g) → Co(CH2CHCH2)(CO)3*", "values": "as above"}, {"step": "Co(CH2CHCH2)(CO)3* → Co(CH2CCH2)(CO)3* + H*, with no saddle by assumption", "values": "as above"}, {"step": "Co(CH2CCH2)(CO)3* → Co(CH2CCH2)(CO)2* + CO*", "values": "as above"}, {"step": "Co(CH2CCH2)(CO)2* → Co(CH2CCH2)(CO)* + CO*", "values": "as above"}, {"step": "Co(CH2CCH2)(CO)* → Co(CH2CCH2)* + CO*", "values": "as above"}, {"step": "Co(CH2CCH2)* → Co* + CH2CCH2*", "values": "as above"}, {"step": "CH2CCH2* → CH2CCH2(g)", "values": "as above"}, {"step": "CO* → CO(g)", "times": "3", "values": "as above"}, {"step": "2 H* → H2*, with no saddle by assumption", "times": "1/2", "note": "Many starts of H2* fell apart as they relaxed on the learned potential PET-MAD, so the simulation lets it split and rejoin with no saddle, beside any path that has one. DFT didn't test that.", "reaction_energy_eV": {"rev-vdW-DF2": 0.81, "r²SCAN+rVV10": 0.94, "optB88-vdW": 0.78, "RPBE": 0.78}}, {"step": "H2* → H2(g)", "times": "1/2", "rev-vdW-DF2": [0.29, 0.29, 11.6, 12.0, 12.3], "r²SCAN+rVV10": [0.34, 0.34, 11.0, 11.6, 11.9], "optB88-vdW": [0.22, 0.22, 12.4, 12.7, 12.9], "RPBE": [0.02, 0.02, 13.0, 13.1, 13.1], "log10_prefactor": 14.6}, {"step": "Co* → Co(s)", "values": "as above"}]}, "by_thermodynamics": {"about": "Each reactant's most favourable overall reaction by itself or with the film, whatever its rate, among the calculated solids and this network's gases, by rev-vdW-DF2's free energy at 300 °C.", "Co(CH2CHCH2)(CO)3": {"reaction": "Co(CH2CHCH2)(CO)3(g) → Co(s) + 13/4 C(s) + 3/2 CO2(g) + 5/4 CH4(g)", "electronic energy, and free energy at 200, 300 and 400 °C with each gas at 1 bar, in eV": {"rev-vdW-DF2": [-2.87, -3.62, -3.77, -3.91], "r²SCAN+rVV10": [-3.17, -3.92, -4.06, -4.2], "optB88-vdW": [-2.8, -3.55, -3.69, -3.83], "RPBE": [-2.43, -3.18, -3.33, -3.47]}, "agreement": "The functionals agree on the sign at 300 °C, where they differ by up to 0.73 eV, or 20% of its mean size."}, "(CH3)3CNH2": {"reaction": "(CH3)3CNH2(g) → 5/4 C(s) + 1/2 N2(g) + 11/4 CH4(g)", "electronic energy, and free energy at 200, 300 and 400 °C with each gas at 1 bar, in eV": {"rev-vdW-DF2": [-0.53, -2.19, -2.48, -2.77], "r²SCAN+rVV10": [-0.49, -2.15, -2.44, -2.73], "optB88-vdW": [-0.62, -2.29, -2.58, -2.87], "RPBE": [-0.92, -2.58, -2.88, -3.17]}, "agreement": "The functionals agree on the sign at 300 °C, where they differ by up to 0.44 eV, or 17% of its mean size."}}, "decomposition_in_the_gas": {"method": "Single points in Gaussian bases in our DFT code, on PBE0-D3(BJ) structures, for the single steps that a search with the learned potential OrbMol-v2 found likeliest. Saddles have transition-state theory's rates, and bonds that break without one a ceiling, from rejoining at every collision. The rates are for 10 Pa of the vapour in 100 Pa of N2, and are forward ones alone, so less is lost where the products rejoin. Surfaces, chains and routes of several steps aren't counted, and can be far faster. Against 5 measured rates of silanes' and aluminium alkyls' eliminations at high pressure, the rates were off by a mean factor of 18.1 in ωB97M-V, 19.8 in PBE0-D3(BJ) and 86.0 in r²SCAN-D4. As free-energy barriers, in ωB97M-V, 8 differences between them of over 0.2 eV (0.68 on average) were 29% off, and 100% had the right sign. So ωB97M-V missed our pass mark (tenfold, with differences under 50% off and 85% right in sign). No transition metal's rate was checked, nor the slowing at low pressure. These rates aren't in the simulation.", "Co(CH2CHCH2)(CO)3": {"fastest_at_400_°C": "Co(CH2CHCH2)(CO)3 → Co(CH2CHCH2)(CO)2 + CO", "log10 of a ceiling on the calculated channels' forward rate per second at 200, 300 and 400 °C": {"ωB97M-V": [5.6, 6.3, 6.6], "PBE0-D3(BJ)": [4.8, 5.8, 6.3], "r²SCAN-D4": [3.1, 4.9, 5.8], "ωB97M(2)": [0.8, 3.6, 5.1], "CCSD(T)": [4.6, 5.7, 6.3]}}, "(CH3)3CNH2": {"fastest_at_400_°C": "(CH3)3CNH2 → CH3C(CH3)NH2 + CH3", "log10 of a ceiling on the calculated channels' forward rate per second at 200, 300 and 400 °C": {"ωB97M-V": [-17.9, -11.6, -7.0], "PBE0-D3(BJ)": [-16.1, -9.9, -5.6], "r²SCAN-D4": [-13.8, -7.9, -3.9], "ωB97M(2)": [-18.6, -12.3, -7.6], "CCSD(T)": [-18.3, -11.8, -7.1]}}}}, "simulated_growth": {"about": "Simulated every 25 °C. Growth is the metal's atoms a nm² in the last cycle, and counts from 0.15. It's unlimited, as in chemical vapour deposition, if it's over 30 or if a dose of the precursor by itself still deposits over a quarter as much after 200 to 1,900 s of it, on the shared steps, which lack any traps or routes that this cycle's add. That deposit may then still be changing, by tenfold or more. What one reactant deposits otherwise is named at about that share, and etching is a net loss of the metal. Such rates assume an endless supply of gas. Self-limited growth needn't be saturated, since the cycle may clear the residues that stop a reactant by itself. A window is where growth is self-limited, the metal's share of the deposit is within 9 at.% of the film's, the precursor doesn't go on depositing with its residues, and no foreign solid is named. One is named only if it's favoured at the end of every dose (in unlimited growth, of the precursor's), among the elements and the incomplete set of compounds, nearly all binary, that were calculated. The face also has to hold over one atom a nm² of each of its foreign elements, even if only in whole ligands, so a solid may be favoured within a window too. Of several, the one that gains most for each of its atoms is named, though another may be more stable. All four functionals put every checked deposition from a halide, a carbonyl or RuO4 too far uphill, by about half of its enthalpy's mean size, so a lack of growth, or etching, may be false even where they agree.", "doubt": "With no Hubbard U, rev-vdW-DF2 forms CoO from its elements with a static energy of -1.58 eV, 32% less in size than r²SCAN+rVV10's -2.33, so it may miss an oxide. The precursor's carbon has no sink in the model's main runs, so any that stays shuts the face, and limits the growth by assumption. A lack of deposition by the precursor alone, or a window's upper end, is therefore no sign that it's stable. In the other limit, if its carbon can also become graphite with no barrier, which may be too easy, the precursor alone first goes on depositing at 100 °C in rev-vdW-DF2. Only bare C atoms and chains become graphite, so any other fragments can jam the face, and delay that by over 100 K. Near or below the simulated amounts of C*, DFT's layers rebuild the face or react, so their saturation is unsure, and a real face may go on reacting.", "rev-vdW-DF2": {"outcomes": {"50 to 650 °C": "no growth of Co, with solid C favoured"}, "°C": [100, 150, 200, 250, 300, 350, 400], "Co in a cycle": [0, 0, 0, 0, 0, 0, 0], "Co from the precursor alone, with no sink for its carbon": [0, 0, 0, 0, 0, 0, 0], "Co from the precursor alone, if its residues can form solids, and its carbon graphite, with no barrier": [0.38, 13, 200, 3300, 31000, 150000, 150000], "C left in broken ligands by its first dose": [7.3, 14, 14, 14, 14, 14, 14], "at_400_°C_where_the_cycles_give_no_growth": {"left_on_each_nm2": {"C*": 14}, "most_limiting_step": "None was found within a few cycles, but making C2H2* → C2H2(g) ten times faster both ways helps later. Over the last 20 of 200 more cycles the mean growth is 0.00065 with that haste, and 8.2e-06 without. No other step was followed so long."}}, "r²SCAN+rVV10": {"outcomes": {"50 to 175 °C": "no growth of Co, with solid C favoured", "200 °C": "unlimited growth, with solid C favoured", "225 to 650 °C": "unlimited growth, with solid C favoured; the precursor by itself deposits more if its residues can form Co3C (which is unstable to its elements at 300 °C, and so stands for an impure film)"}, "°C": [100, 150, 200, 250, 300, 350, 400], "Co in a cycle": [0, 0.035, 0.17, 0.7, 6.2, 14, 17], "Co from the precursor alone, with no sink for its carbon": [0, 0.021, 0.24, 2.0, 8.5, 14, 17], "the same if its residues can form solids": [0, 0.022, 0.29, 2.8, 12, 23, 30], "Co from the precursor alone, if its residues can form solids, and its carbon graphite, with no barrier": [0, 0.32, 8.5, 110, 1400, 13000, 80000], "C left in broken ligands by its first dose": [6.7, 10, 9.7, 9.7, 10, 10, 10], "at_175_°C_where_the_cycles_give_no_growth": {"left_on_each_nm2": {"C2H2*": 2.5, "CHC*": 1.6, "C*": 0.75, "C2*": 0.48}, "most_limiting_step": "C2H2* → C2H2(g), in the dose and purge of Co(CH2CHCH2)(CO)3. Its barrier on the bare face is 3.12 eV. Made ten times faster both ways, it raises the growth a few cycles later from 0.079 to 0.33, the most of 9 tried that pile up no residue. Over the last 20 of 200 more cycles the mean growth is 0.34 with that haste, and 0.078 without."}}, "optB88-vdW": {"outcomes": {"50 to 650 °C": "no growth of Co, with solid C favoured"}, "°C": [100, 150, 200, 250, 300, 350, 400], "Co in a cycle": [0, 0, 0, 0, 0, 0, 0], "Co from the precursor alone, with no sink for its carbon": [0, 0, 0, 0, 0, 0, 0], "Co from the precursor alone, if its residues can form solids, and its carbon graphite, with no barrier": [0.075, 11, 78, 1800, 26000, 160000, 150000], "still_changing_in_the_last_cycle": "50 to 75 °C", "C left in broken ligands by its first dose": [8.7, 15, 14, 14, 14, 14, 14], "at_400_°C_where_the_cycles_give_no_growth": {"left_on_each_nm2": {"C*": 14}, "most_limiting_step": "Co(CH2CHCH2)(CO)3* → Co(CH2CHCH2)(CO)2* + CO*, in the dose and purge of Co(CH2CHCH2)(CO)3. Its barrier on the bare face is 0.13 eV. Made ten times faster both ways, it raises the growth a few cycles later from 0.00044 to 0.0012, the most of 17 tried that pile up no residue. Over the last 20 of 200 more cycles the mean growth is 0.0012 with that haste, and 0.00044 without."}}, "RPBE": {"outcomes": {"50 to 650 °C": "no growth of Co, with solid C favoured"}, "°C": [100, 150, 200, 250, 300, 350, 400], "Co in a cycle": [0.0054, 0.0064, 0.008, 0.01, 0.014, 0.019, 0.027], "Co from the precursor alone, with no sink for its carbon": [0.0054, 0.0064, 0.0079, 0.011, 0.014, 0.019, 0.027], "Co from the precursor alone, if its residues can form solids, and its carbon graphite, with no barrier": [0.0078, 0.72, 5.1, 5.6, 4.4, 3.6, 3.1], "C left in broken ligands by its first dose": [3.1, 3.5, 3.3, 3.3, 3.3, 3.2, 3.1], "at_400_°C_where_the_cycles_give_no_growth": {"left_on_each_nm2": {"C*": 4.3, "C2*": 2.5}, "most_limiting_step": "Co(CH2CHCH2)(CO)3* → Co(CH2CHCH2)(CO)2* + CO*, in the dose and purge of Co(CH2CHCH2)(CO)3. Its barrier on the bare face is 0.13 eV. Made ten times faster both ways, it raises the growth a few cycles later from 0.027 to 0.12, the most of 17 tried that pile up no residue. Over the last 20 of 200 more cycles the mean growth is 0.12 with that haste, and 0.026 without."}}, "rev-vdW-DF2, if every adsorbate crowds every other": {"50 to 450 °C": "no growth of Co, with solid C favoured", "475 to 525 °C": "no growth of Co, with solid C favoured; the precursor by itself deposits more if its residues can form Co3C (which is unstable to its elements at 300 °C, and so stands for an impure film)", "550 to 650 °C": "unlimited growth, with solid C favoured; the precursor by itself deposits more if its residues can form Co3C (which is unstable to its elements at 300 °C, and so stands for an impure film)"}}, "one_simulated_cycle": {"about": "Cycle 100 of rev-vdW-DF2's simulation at 400 °C, on each nm². Only the largest amounts are given.", "doses": [{"dose": "Co(CH2CHCH2)(CO)3", "gases_given_off_less_taken_up": {}, "left_after_its_purge": {"C*": 14}}, {"dose": "(CH3)3CNH2", "gases_given_off_less_taken_up": {}, "left_after_its_purge": {"C*": 14}}]}, "simulated_window_up_to_400_°C": {"rev-vdW-DF2": "none", "r²SCAN+rVV10": "none", "optB88-vdW": "none", "RPBE": "none", "agreement": "No functional has one.", "rev-vdW-DF2, if every adsorbate crowds every other": "none", "rev-vdW-DF2, if the steps whose tops weren't found have no barrier": "none"}}